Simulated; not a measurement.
{"property": "core-level binding energies and their shifts (XPS)", "surface": "θ-TaN(0001), with a full layer of NH in the places of the next N", "species": "The face's own top atoms, with nothing added.", "structure_from": "r²SCAN+rVV10 in our DFT code relaxed it.", "series": ["Core levels of NHx-ended nitrides, changing the nitride"], "slab": "The slab was cut from the bulk crystal, with 7 atomic layers, and Ta outermost on both sides. The lowest 3 are held at the bulk's places. Here its cell has 48 Ta, 48 N and 12 H in all, on 0.89 nm². θ-TaN has the structure of WC, and isn't the usual hexagonal phase, ε. Barrier films are mostly cubic or amorphous. The full, ordered layer is an idealised ending.", "definition": "A binding energy is the energy that takes one electron out of that atom's core shell, with the other electrons relaxed and the nuclei held, as in the main line of an X-ray photoelectron spectrum (XPS). It counts from the Fermi level. For a shift from a gas, the clean face's work function is added. A shift is this line less the other, so that a positive one is a higher binding energy. Its initial-state part is the change in the depth of the shell's Kohn–Sham level without a hole, and its final-state part is the rest, which is negative where the hole is better screened. Satellites, multiplets and vibrations are left out.", "method": "Plane-wave PAW DFT in VASP 6.6.1, in r²SCAN, RPBE and PBEsol, all on that one structure, with a cutoff of 450 eV, real-space projectors, Gaussian smearing of 0.15 eV, a shifted 3×3 mesh, and the Coulomb kernel cut off across the vacuum. The PAW files are Ta_pv, N_GW and H. Each energy is the difference of two self-consistent total energies, with and without the hole (ΔSCF). The hole is spherical and has no spin, and the rest of the core is frozen. The runs have no spin. The electron goes to the Fermi level. Our own classical correction, for a charge and its mirror image with the calculated dipole, takes out the repulsion of the hole's periodic images. Charges are Bader's, from critic2, and count the hole's own. They're only a rough guide to a shift, since a hole makes its atom's basin swell, and the border between two atoms of one element moves easily. A bond here is a distance within about 0.4 Å of the sum of two covalent radii.", "scale": "The calculation gives only differences, so each functional is made to match one measured line of each element, which no shift depends on: N 1s at 405.52 eV in NH3 gas (as given by Jana and Herbert, 2023); Ta 4f7/2 at 21.6 eV from the Fermi level in tantalum (as given by the X-Ray Data Booklet).", "known_errors": "Our lab check was on faces of metals, clean and with atoms or small molecules. r²SCAN missed 19 measured shifts of the substrate's own top atoms by 0.07 eV on average, or 20% of their mean size (RPBE by 0.06 eV and PBEsol by 0.06 eV), and by 0.1 at most, and had the right sign in 15 of the 15 of 0.2 eV or more. It missed 34 binding energies by 0.20 eV on average, or 0.05% (RPBE by 0.26 eV and PBEsol by 0.27 eV), and by 0.7 at most. In a change of those from one species or surface to another it missed by 0.29 eV, or 23% of the changes' mean size. That met our own marks. It had no case like this one, with such a species on this sort of substrate, so these values' errors may be larger. The scale of Ta is set in a metallic crystal, and carries over to other materials less well. On such scales r²SCAN's binding energies of gases were off from measurements by -0.1 to +0.1 eV for Sn, -1.2 to -0.3 eV for Ti, -1.1 to -0.3 eV for Cr, +0.3 to +0.4 eV for Fe and +0.2 to +0.9 eV for Co (at most 0.3%), and no other element was tested. A distance between such a line and another element's has that error too, and shifts between like compounds should be surer. On the molecules by which we chose the PAW files, r²SCAN's shifts differed on average from those of all-electron PySCF, whose whole core relaxes, by 0.04 eV for N (1%; 8 molecules; 0.02 eV in the final-state part alone) and 0.19 eV for Ta (6%; 3 molecules; 0.07 eV in the final-state part alone). In tests on Al, Cu or Ru, a line moved by 0.02 eV on average and 0.07 at most with the holes twice as far apart, at the same coverage (6 holes, in PBEsol); by 0.01 eV on average and 0.02 at most with a finer k-mesh (6 holes, in PBEsol); by 0.04 eV on average and 0.14 at most with a cutoff of 600 eV and exact projectors (6 holes, in r²SCAN). At the top of a tall species the holes' distance moved one by 0.11 eV. No thicker slab of a metal was tested. A line also depends on its structure: bonds 0.02 Å shorter moved one molecule's Hf 4f by 0.22 eV.", "substrate": {"about": "Its own lines are of a hole in a supercell of 128 atoms of the bulk crystal, at the slab's calculated lattice. The scales' crystals have lattices of their own, so even a pure metal's line can differ a little from the one that sets its scale.", "doubt": "The levels in the clean slab's middle lie 0.4 eV higher than the bulk's, from the Fermi level in r²SCAN. So the slab is probably too thin, and its lines and shifts may be off by as much.", "binding_energy_eV": {"Ta 4f7/2": {"r²SCAN": 23.52, "RPBE": 23.37, "PBEsol": 23.3}, "N 1s": {"r²SCAN": 397.9, "RPBE": 398.02, "PBEsol": 398.23}}, "clean_face's_work_function_eV": {"r²SCAN": 2.96, "RPBE": 2.75, "PBEsol": 2.86}}, "lines": [{"line": "N 1s", "atom": "N1", "which_is": "N bonded to H and 3 Ta", "atoms_like_it_with_itself": 12, "bond_lengths_ang": {"H": [1.01], "Ta": [2.09, 2.09, 2.09]}, "height_over_the_clean_face's_outermost_heavy_atom_ang": 0.0, "binding_energy_eV": {"r²SCAN": 396.3, "RPBE": 396.46, "PBEsol": 396.64}, "shifts": [{"from": "the substrate's own line", "eV": {"r²SCAN": -1.6, "RPBE": -1.56, "PBEsol": -1.58}, "initial-state_part_in_r²SCAN_eV": -1.83, "final-state_part_in_r²SCAN_eV": 0.23}], "in_r²SCAN": {"bader_charge_without_and_with_the_hole_e": [-1.45, -1.3], "correction_for_the_hole's_images_already_included_eV": 0.0}}, {"line": "Ta 4f7/2", "atom": "Ta2", "which_is": "Ta bonded to 6 N", "atoms_like_it_with_itself": 12, "bond_lengths_ang": {"N": [2.09, 2.09, 2.09, 2.24, 2.24, 2.24]}, "height_over_the_clean_face's_outermost_heavy_atom_ang": -1.2, "binding_energy_eV": {"r²SCAN": 22.22, "RPBE": 22.18, "PBEsol": 22.14}, "shifts": [{"from": "the substrate's own line", "eV": {"r²SCAN": -1.3, "RPBE": -1.19, "PBEsol": -1.16}, "initial-state_part_in_r²SCAN_eV": -1.04, "final-state_part_in_r²SCAN_eV": -0.26}], "in_r²SCAN": {"bader_charge_without_and_with_the_hole_e": [1.82, 1.29], "correction_for_the_hole's_images_already_included_eV": 0.0}}, {"line": "N 1s", "atom": "N3", "which_is": "N bonded to 6 Ta", "atoms_like_it_with_itself": 12, "bond_lengths_ang": {"Ta": [2.2, 2.2, 2.2, 2.24, 2.24, 2.24]}, "height_over_the_clean_face's_outermost_heavy_atom_ang": -2.7, "binding_energy_eV": {"r²SCAN": 397.08, "RPBE": 397.29, "PBEsol": 397.52}, "shifts": [{"from": "the substrate's own line", "eV": {"r²SCAN": -0.82, "RPBE": -0.73, "PBEsol": -0.7}, "initial-state_part_in_r²SCAN_eV": -0.64, "final-state_part_in_r²SCAN_eV": -0.18}], "in_r²SCAN": {"bader_charge_without_and_with_the_hole_e": [-1.63, -1.36], "correction_for_the_hole's_images_already_included_eV": 0.0}}, {"line": "Ta 4f7/2", "atom": "Ta4", "which_is": "Ta bonded to 6 N", "atoms_like_it_with_itself": 12, "bond_lengths_ang": {"N": [2.2, 2.2, 2.2, 2.23, 2.23, 2.23]}, "height_over_the_clean_face's_outermost_heavy_atom_ang": -4.1, "binding_energy_eV": {"r²SCAN": 22.97, "RPBE": 22.9, "PBEsol": 22.86}, "shifts": [{"from": "the substrate's own line", "eV": {"r²SCAN": -0.55, "RPBE": -0.47, "PBEsol": -0.44}, "initial-state_part_in_r²SCAN_eV": -0.43, "final-state_part_in_r²SCAN_eV": -0.12}], "in_r²SCAN": {"bader_charge_without_and_with_the_hole_e": [1.64, 1.1], "correction_for_the_hole's_images_already_included_eV": 0.0}}], "agreement_of_the_functionals": {"shifts_whose_sign_they_agree_on": 4, "shifts_whose_sign_they_disagree_on": 0, "their_mean_span": "0.10 eV, or 10% of the shifts' mean size"}, "structure": {"about": "In Å, with z along the outward normal. The atoms with lines are numbered, and the slab's nearest atoms follow.", "cell_ang": [[10.15, 0.0, 0.0], [-5.075, 8.79, 0.0], [0.0, 0.0, 21.0]], "atoms": ["N1 0.00 0.00 0.00", "Ta2 -0.84 -1.46 -1.23", "N3 0.00 0.00 -2.70", "Ta4 -0.84 -1.46 -4.10", "H 0.00 0.00 1.01", "Ta -0.85 1.47 -1.23", "Ta 1.69 0.00 -1.23", "N -2.54 -1.46 0.00", "N 0.00 -2.93 0.00", "Ta -0.85 1.47 -4.10", "Ta 1.69 0.00 -4.10", "N -2.54 -1.46 -2.70", "N 0.00 -2.93 -2.70", "N -2.54 -1.46 -5.56", "N 0.00 -2.93 -5.56", "N 0.00 0.00 -5.56", "H -2.54 -1.47 1.01", "H 0.00 -2.93 1.01", "Ta -0.85 -1.46 -6.99", "Ta -3.38 -2.93 -4.10", "Ta -3.38 0.00 -4.10", "Ta -0.85 -4.40 -4.10", "Ta 1.69 -2.93 -4.10", "N -2.54 1.47 -2.70", "N 0.00 2.93 -2.70", "N 2.54 -1.46 -2.70", "N 2.54 1.47 -2.70", "Ta -3.38 -2.93 -1.23"]}, "run_times": ["the ground state of a slab in VASP, in PBEsol and then RPBE and then r²SCAN (108 atoms): 1,444 s on 16 vCPUs (Intel Xeon).", "a core hole of a slab in VASP, in PBEsol and then RPBE and then r²SCAN, 4 runs (108 atoms): 1,462 to 2,395 s each on 16 vCPUs (AMD EPYC, Intel Xeon).", "the ground state of a crystal in VASP, in PBEsol and then RPBE and then r²SCAN (128 atoms): 3,608 s on 16 vCPUs (Intel Xeon).", "a core hole of a crystal in VASP, in PBEsol and then RPBE and then r²SCAN, 2 runs (128 atoms): 4,947 to 5,407 s each on 16 vCPUs (AMD EPYC, Intel Xeon)."]}